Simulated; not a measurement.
{"property": "hyperfine couplings of a paramagnetic defect, as ESR and ENDOR would see them", "host": "monoclinic ZrO₂", "formula": "ZrO2", "defect": "Co on a site of Zr", "symbol": "Co_Zr", "charge": 2, "spin_S": "5/2", "method": "Every coupling is calculated by DFT, and not measured, in the plane-wave PAW program VASP 6.6.1 (a patched build), with the tensors as in Szász, Hornos, Marsman and Gali (Phys. Rev. B 88, 075202). Each is under its method's name: the screened hybrid HSE06; DD-PBE0, an unscreened hybrid with a share of 1/ε∞ = 0.206 of exact exchange (with ε∞ from r²SCAN in our DFT code); the meta-GGA r²SCAN; or the GGA PBEsol. With less exact exchange a trapped carrier tends to spread further. The cell has 144 sites, on r²SCAN's lattice from our DFT code, with the Γ point alone, a cutoff of 400 eV and the PAW files Co_pv, O and Zr_sv_GW. The starting structure and the spin came from an earlier search over sites, shapes and spins, in r²SCAN and HSE06 in our DFT code. HSE06 relaxed it at that spin, aiming at forces under 0.05 eV/Å. Each method was then made self-consistent at that one structure and spin, from HSE06's orbitals. The contact term includes VASP's perturbative term for the core's polarisation at Co and O, which VASP finds with a GGA's potential in every method. It leaves out the frozen core's polarisation at Zr. No zero-field splitting is given, since this method can't give one for spins on heavier atoms or on separate anions. The calculation is scalar-relativistic, with no spin–orbit coupling, and so has no g shift and no orbital term. It has no vibrations either. Nuclear spins, moments and abundances are from EasySpin's table, after Stone (IAEA INDC(NDS)-0658 and 0650).", "lab_check": "For transition-metal guests' own nuclei, the method missed its check against 28 measured couplings: HSE06's median error in a coupling's size was 39%, with 8 within 30%. DD-PBE0's was 39%, r²SCAN's 51% and PBEsol's 48%. Even the 16 d³ and d⁵ ions of V to Fe, which have little orbital moment, were all too small in size in HSE06, by 30 to 57%. The 5 d⁷ and d⁸ ions of Co, Ni and Cu, whose orbital term is left out, were all too large, by 15 to 216%. For nuclei other than transition-metal guests' own, the method passed its check against 73 measured couplings of 45 centres: HSE06's median error in a coupling's size was 7%, with 65 within 30%. DD-PBE0's was 7%, r²SCAN's 10% and PBEsol's 19%. HSE06's median error in 16 measured quadrupole couplings' sizes was 8%, and 58 of 71 centres had the point group of their source's model. Signs weren't checked, and many of the measured values were read from abstracts or from others' tables. Another 8 measured centres have no finished calculation.", "known_error": "In tests in HSE06 on a few centres, the largest coupling of the atom with the most spin changed by up to 7% in a cell twice as large (5 centres, in SiC, AlN, Si₃N₄ and HfO₂), by up to 3% with a higher cutoff and finer grids (9 centres), and by under 1% when relaxed further (10). In the first two of those tests, weaker couplings changed by up to 11% and 6%. All of those were at the Γ point. For five more centres in smaller cells of InGaZnO₄, In₂O₃ and ZnO, three of them at a mean-value point, the higher cutoff and finer grids changed none by over 4%. In narrower gaps the spin reaches further, and the errors are larger: for Se⁺ in Si, in PBEsol, 512 sites on a mesh changed the nearest Si's coupling by about 20%, and a weaker one by over a factor of two. Each PAW file was tested on a few small radicals or free ions, against all-electron X2C in PySCF in the same functional, with the coupling's operator by our own code. Each isotope below has VASP's error in a for the worst test with s-like spin, and for the worst with pure p or d spin, whose a comes from polarisation alone, where there was such a test. Those errors are percentages of the all-electron HSE06 value, and a positive one lies on the side away from zero. With p or d spin, much of r²SCAN's and PBEsol's difference from HSE06 in a is this error in the core's treatment, so b and the atoms' spins compare the functionals more fairly. The field gradients weren't tested in that way. Quadrupole couplings of B, Zn, Ga, Ge and In may be somewhat off. Searching 47 defects again, with three times the random moves, found a state that was over 0.1 eV lower at 5 of their 154 stable charges (3%), all in oxides.", "definitions": "Couplings are for H = S·A·I, with the state's whole spin S, and include the sign of the isotope's magnetic moment. The isotropic part a is the contact term. The axial part b is half of the dipolar principal value of largest size, so an axial tensor has a + 2b along its axis and a − b across it. At g = 2, 28.0 MHz splits a line by 1 mT. Vzz is the electric field gradient's principal value of largest size, and η is |Vxx − Vyy|/|Vzz|. In the methods other than HSE06, b and Vzz are from the principal values whose axes lie nearest to HSE06's. An atom's spin is the net spin, in electrons, of all the space that is nearer to it than to any other atom, so a vacancy's is shared among its neighbours. The parts by angular momentum are those within its PAW sphere, which misses much of a diffuse orbital and can take in some of a neighbour's. Places are in Å from the defect's middle. They and the axes are in the Cartesian frame of the primitive cell below. A small v is a vacancy.", "notes": ["The search met a lower state, at this charge or another, in which the host had rearranged further or another defect had formed. That state wasn't taken as a start.", "Another state, with S = 3/2, was relaxed too, and in HSE06 lies 0.00 eV below this one, which is too close to tell which is the ground state.", "In PBEsol the spin on its main atom has another shape than in HSE06, so the electronic state there is probably another one.", "Spin lies in the d shell of Co. Except in high-spin d⁵ and octahedral d³, the missing orbital term can change its couplings by up to a factor of three, or even their sign.", "A small a of Zr is rough, and wasn't used in finding the point group. The couplings were calculated with VASP's fine grid doubled. "], "structure_in_HSE06": {"in_words": "One Co lies 0.38 Å from a 7-fold site of Zr, with 6 O at 1.73 to 2.18 Å.", "atoms_as_element_x_y_z_spin": ["Co 0.00 0.00 0.00 2.57", "O 1.50 0.86 -0.03 0.35", "O 0.71 -0.82 1.56 -0.13", "O -1.44 -1.19 0.48 0.06", "O -0.78 0.96 -1.56 0.09", "O -1.17 1.42 0.97 0.10", "O 1.03 -1.61 -1.06 0.98", "O -1.35 -1.42 -2.19 0.79"]}, "spin_on_all_atoms_by_element": {"HSE06": {"Co": 2.57, "O": 2.48, "Zr": -0.04}, "DD-PBE0": {"Co": 2.48, "O": 2.56, "Zr": -0.04}, "r²SCAN": {"Co": 2.34, "O": 2.7, "Zr": -0.05}, "PBEsol": {"Co": 2.25, "O": 2.76, "Zr": -0.01}}, "isotopes": {"⁵⁹Co": {"I": "7/2", "γ/2π_MHz/T": 10.077, "Q_barn": 0.42, "natural_abundance_percent": 100.0, "tests_on_radicals": {"with pure d spin": {"all_electron_a_in_HSE06_MHz": -307, "VASP's_error_percent": {"HSE06": 6, "r²SCAN": 34, "PBEsol": 7}}}}, "¹⁷O": {"I": "5/2", "γ/2π_MHz/T": -5.774, "Q_barn": -0.0256, "natural_abundance_percent": 0.038, "tests_on_radicals": {"with s-like spin": {"all_electron_a_in_HSE06_MHz": -275, "VASP's_error_percent": {"HSE06": 3, "r²SCAN": 15, "PBEsol": 6}}, "with pure p spin": {"all_electron_a_in_HSE06_MHz": -58.8, "VASP's_error_percent": {"HSE06": 5, "r²SCAN": 69, "PBEsol": 19}}, "VASP's_error_in_b_in_HSE06_percent": 2}}, "⁹¹Zr": {"I": "5/2", "γ/2π_MHz/T": -3.975, "Q_barn": -0.176, "natural_abundance_percent": 11.22, "tests_on_radicals": {"with pure d spin": {"all_electron_a_in_HSE06_MHz": 241, "VASP's_error_percent": {"HSE06": 16, "r²SCAN": 58}}, "with s-like spin": {"all_electron_a_in_HSE06_MHz": -255, "VASP's_error_percent": {"HSE06": -12, "r²SCAN": -9, "PBEsol": -10}}, "VASP's_error_in_b_in_HSE06_percent": 0}}}, "about_the_shells": "No symmetry was imposed on the runs. The approximate point group has those of the crystal's operations that keep the nearby atoms within 0.07 Å (0.2 Å in a flexible network, if its bonds match), and the main spins and their couplings within 15%, in HSE06 or on a mesh if one was run. Spins and tensors are averaged over it, since the supercell and its k-point often have less symmetry than the defect. Where they split like nuclei by more than that, the group found is too low. A shell is the nuclei of one element that lie about as far from the defect's middle and whose principal values match within about 5% of the largest, by symmetry or by chance. Its values are their mean, and its place, neighbours and axis are those of one of them. Only the defect's own atoms, those with the most spin and the most strongly coupled are given, and none that lies nearly as close to the defect's image in the next cell. The values are for one frozen structure, whose spin can be gathered on fewer atoms than ESR finds. A real centre that hops or tunnels between like distortions shows their average, and one on another of the host's sites may differ.", "approximate_point_group": "C1", "shells": [{"nucleus": "⁵⁹Co", "count": 1, "role": "the defect's own and the one with the most spin in HSE06", "place_Å": "0.00 0.00 0.00", "neighbours": "6 O at 1.73 to 2.18 Å", "spin_on_each_atom": {"HSE06": 2.567, "DD-PBE0": 2.481, "r²SCAN": 2.344, "PBEsol": 2.25}, "spin_in_its_sphere_in_HSE06": {"s": 0.016, "p": 0.015, "d": 2.503}, "isotropic_a_MHz": {"HSE06": -52.5, "DD-PBE0": -52.4, "r²SCAN": -47.8, "PBEsol": -56.7}, "core's_part_of_a_in_HSE06_MHz": -132, "axial_b_MHz": {"HSE06": -24.6, "DD-PBE0": -24.8, "r²SCAN": -22.8, "PBEsol": -14.1}, "principal_values_in_HSE06_MHz": [-102, -50.6, -5.22], "quadrupole_coupling_eQVzz/h_MHz": {"HSE06": 145, "DD-PBE0": 145, "r²SCAN": 133, "PBEsol": 63.1}, "η_in_HSE06": 0.51}, {"nucleus": "¹⁷O", "count": 1, "place_Å": "1.03 -1.61 -1.06", "from_the_nearest_atom_with_the_most_spin_Å": 2.18, "neighbours": "1 Co at 2.18 Å and 2 Zr at 2.25 to 2.30 Å", "spin_on_each_atom": {"HSE06": 0.983, "DD-PBE0": 0.973, "r²SCAN": 0.938, "PBEsol": 0.759}, "spin_in_its_sphere_in_HSE06": {"s": 0.019, "p": 0.785}, "isotropic_a_MHz": {"HSE06": -20.1, "DD-PBE0": -19.3, "r²SCAN": -31.2, "PBEsol": -15.3}, "core's_part_of_a_in_HSE06_MHz": 24.9, "axial_b_MHz": {"HSE06": -24.3, "DD-PBE0": -23.8, "r²SCAN": -22.3, "PBEsol": -11.4}, "principal_values_in_HSE06_MHz": [-68.6, 7.62, 0.78], "axis_of_b_in_HSE06": "0.50 0.71 -0.50", "quadrupole_coupling_eQVzz/h_MHz": {"HSE06": -14.3, "DD-PBE0": -14.0, "r²SCAN": -12.9, "PBEsol": -5.28}, "η_in_HSE06": 0.19}, {"nucleus": "¹⁷O", "count": 1, "place_Å": "-1.35 -1.42 -2.19", "from_the_nearest_atom_with_the_most_spin_Å": 2.93, "neighbours": "3 Zr at 2.15 to 2.23 Å", "spin_on_each_atom": {"HSE06": 0.794, "DD-PBE0": 0.77, "r²SCAN": 0.709, "PBEsol": 0.533}, "spin_in_its_sphere_in_HSE06": {"s": 0.012, "p": 0.654}, "isotropic_a_MHz": {"HSE06": -9.96, "DD-PBE0": -9.04, "r²SCAN": -17.8, "PBEsol": -4.55}, "core's_part_of_a_in_HSE06_MHz": 20.8, "axial_b_MHz": {"HSE06": -24.5, "DD-PBE0": -23.8, "r²SCAN": -22.1, "PBEsol": -16.1}, "principal_values_in_HSE06_MHz": [-58.9, 14.7, 14.4], "axis_of_b_in_HSE06": "0.47 0.55 0.69", "quadrupole_coupling_eQVzz/h_MHz": {"HSE06": -13.1, "DD-PBE0": -12.7, "r²SCAN": -11.4, "PBEsol": -7.25}, "η_in_HSE06": 0.03}, {"nucleus": "¹⁷O", "count": 1, "place_Å": "1.50 0.86 -0.03", "from_the_nearest_atom_with_the_most_spin_Å": 1.73, "neighbours": "1 Co at 1.73 Å and 2 Zr at 2.26 Å", "spin_on_each_atom": {"HSE06": 0.348, "DD-PBE0": 0.369, "r²SCAN": 0.39, "PBEsol": 0.434}, "spin_in_its_sphere_in_HSE06": {"s": 0.008, "p": 0.287}, "isotropic_a_MHz": {"HSE06": -9.32, "DD-PBE0": -8.45, "r²SCAN": -11.8, "PBEsol": -5.13}, "core's_part_of_a_in_HSE06_MHz": 9.77, "axial_b_MHz": {"HSE06": -6.83, "DD-PBE0": -6.93, "r²SCAN": -6.61, "PBEsol": -6.67}, "principal_values_in_HSE06_MHz": [-23.0, -6.25, 1.25], "axis_of_b_in_HSE06": "-0.35 0.75 0.56", "quadrupole_coupling_eQVzz/h_MHz": {"HSE06": -3.99, "DD-PBE0": -3.71, "r²SCAN": -3.34, "PBEsol": -2.82}, "η_in_HSE06": 0.89}, {"nucleus": "¹⁷O", "count": 1, "place_Å": "-1.17 1.42 0.97", "from_the_nearest_atom_with_the_most_spin_Å": 2.08, "neighbours": "1 Co at 2.08 Å and 3 Zr at 2.11 to 2.23 Å", "spin_on_each_atom": {"HSE06": 0.102, "DD-PBE0": 0.106, "r²SCAN": 0.11, "PBEsol": 0.13}, "spin_in_its_sphere_in_HSE06": {"s": 0.008, "p": 0.086}, "isotropic_a_MHz": {"HSE06": -12.6, "DD-PBE0": -12.5, "r²SCAN": -13.5, "PBEsol": -11.3}, "core's_part_of_a_in_HSE06_MHz": 2.74, "axial_b_MHz": {"HSE06": -3.59, "DD-PBE0": -3.64, "r²SCAN": -3.61, "PBEsol": -3.61}, "principal_values_in_HSE06_MHz": [-19.8, -9.4, -8.62], "axis_of_b_in_HSE06": "-0.56 0.70 0.44", "quadrupole_coupling_eQVzz/h_MHz": {"HSE06": -2.14, "DD-PBE0": -2.2, "r²SCAN": -2.22, "PBEsol": -2.39}, "η_in_HSE06": 0.36}, {"nucleus": "¹⁷O", "count": 1, "place_Å": "-0.78 0.96 -1.56", "from_the_nearest_atom_with_the_most_spin_Å": 1.99, "neighbours": "1 Co at 1.99 Å and 3 Zr at 2.22 to 2.67 Å", "spin_on_each_atom": {"HSE06": 0.088, "DD-PBE0": 0.101, "r²SCAN": 0.126, "PBEsol": 0.195}, "spin_in_its_sphere_in_HSE06": {"s": 0.005, "p": 0.076}, "isotropic_a_MHz": {"HSE06": -7.31, "DD-PBE0": -6.82, "r²SCAN": -7.79, "PBEsol": -6.14}, "core's_part_of_a_in_HSE06_MHz": 2.53, "axial_b_MHz": {"HSE06": -3.36, "DD-PBE0": -3.53, "r²SCAN": -3.71, "PBEsol": -2.94}, "principal_values_in_HSE06_MHz": [-14.0, -5.36, -2.53], "axis_of_b_in_HSE06": "0.42 0.90 0.13", "quadrupole_coupling_eQVzz/h_MHz": {"HSE06": -4.28, "DD-PBE0": -4.14, "r²SCAN": -3.7, "PBEsol": -3.23}, "η_in_HSE06": 0.6}, {"nucleus": "¹⁷O", "count": 1, "place_Å": "-1.44 -1.19 0.48", "from_the_nearest_atom_with_the_most_spin_Å": 1.92, "neighbours": "1 Co at 1.92 Å and 3 Zr at 2.21 to 2.40 Å", "spin_on_each_atom": {"HSE06": 0.057, "DD-PBE0": 0.071, "r²SCAN": 0.103, "PBEsol": 0.112}, "spin_in_its_sphere_in_HSE06": {"s": 0.003, "p": 0.046}, "isotropic_a_MHz": {"HSE06": -4.08, "DD-PBE0": -3.89, "r²SCAN": -5.0, "PBEsol": -2.37}, "core's_part_of_a_in_HSE06_MHz": 1.59, "axial_b_MHz": {"HSE06": 1.86, "DD-PBE0": 1.66, "r²SCAN": 1.51, "PBEsol": 1.84}, "principal_values_in_HSE06_MHz": [-7.15, -4.74, -0.36], "axis_of_b_in_HSE06": "0.81 0.57 -0.11", "quadrupole_coupling_eQVzz/h_MHz": {"HSE06": -4.42, "DD-PBE0": -4.31, "r²SCAN": -4.04, "PBEsol": -3.97}, "η_in_HSE06": 0.4}, {"nucleus": "⁹¹Zr", "count": 1, "place_Å": "0.42 -2.44 -3.06", "from_the_nearest_atom_with_the_most_spin_Å": 3.93, "neighbours": "7 O at 2.02 to 2.28 Å", "spin_on_each_atom": {"HSE06": -0.021, "DD-PBE0": -0.021, "r²SCAN": -0.023, "PBEsol": -0.016}, "spin_in_its_sphere_in_HSE06": {"s": -0.004, "p": -0.001, "d": -0.016}, "isotropic_a_MHz": {"HSE06": 4.05, "DD-PBE0": 3.52, "r²SCAN": 3.56, "PBEsol": 2.11}, "axial_b_MHz": {"HSE06": -0.14, "DD-PBE0": -0.14, "r²SCAN": -0.15, "PBEsol": 0.14}, "principal_values_in_HSE06_MHz": [4.25, 4.14, 3.76], "axis_of_b_in_HSE06": "0.77 0.33 -0.54", "quadrupole_coupling_eQVzz/h_MHz": {"HSE06": -44.2, "DD-PBE0": -44.1, "r²SCAN": -43.6, "PBEsol": -43.7}, "η_in_HSE06": 0.27}], "agreement_between_methods": {"about": "Each is against HSE06. The overlap is 1 − Σ|s − s′|/Σ(|s| + |s′|) over all atoms, and is 1 where their spins are the same. The counts and the mean are over the shells above that have a principal value of 5 MHz or more in HSE06, and the mean is of the changes' sizes, in the principal value whose axis lies nearest to that of HSE06's largest. DD-PBE0 has nearly HSE06's share of exact exchange in this host, so their agreement is little test.", "DD-PBE0": {"overlap_of_the_atoms'_spins": 0.98, "shells_with_the_same_sign_of_a": "7 of 7", "same_strongest_shell": true, "mean_change_in_the_largest_principal_value_percent": 2}, "r²SCAN": {"overlap_of_the_atoms'_spins": 0.93, "shells_with_the_same_sign_of_a": "7 of 7", "same_strongest_shell": true, "mean_change_in_the_largest_principal_value_percent": 8}, "PBEsol": {"overlap_of_the_atoms'_spins": 0.85, "shells_with_the_same_sign_of_a": "7 of 7", "same_strongest_shell": true, "mean_change_in_the_largest_principal_value_percent": 29}}, "host_crystal": {"space_group": "P2_1/c", "primitive_cell_Å": ["5.1534 0.0000 -0.0098", "0.0000 5.2249 0.0000", "-0.8617 0.0000 5.2606"], "supercell_matrix": [[-1, -2, -1], [1, -2, 1], [-2, 1, 1]], "nearest_image_Å": 12.5}, "run_times": ["a rough start in PBEsol or PBEsol+U, an HSE06 relaxation, and the couplings in HSE06 and then in the three other methods, in VASP (144 atoms): 17,730 s on 16 vCPUs (AMD EPYC).", "a rough start in PBEsol or PBEsol+U and an HSE06 relaxation of the other state, in VASP (144 atoms): 8,684 s on 16 vCPUs (AMD EPYC)."]}